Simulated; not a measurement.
{"formula": "CuGeTeO6", "space_group": "C2/c", "property": "magnetic ground state among collinear orders", "method": {"name": "r²SCAN+U (U = 3 eV on Cu)", "program": "dft", "known_error": "It can choose the wrong order, or give one to a crystal that really has none, and on three antiferromagnets of divalent Cu in our tests, r²SCAN with a U made the strongest coupling 1.3 to 1.9 times the measured one. Its competing phases and elements may have used one too. Put on one zero, their energies agreed within 0.13 meV per atom in nine of ten, but about one magnetic run in fifty ended in another state."}, "notes": ["The moments are spins alone, and a site's is that within a sphere whose radius is about 0.4 of its atom's shortest bond.", "A label such as O2 counts that element's sites, in the structure's order.", "The values with spin–orbit coupling rest on a further run, with no atom moved and the spins started along c. All the others leave it out.", "In our tests on ten oxides and oxychlorides of divalent Cu, the gap in r²SCAN with a U missed measured ones by 0.4 eV on average, and was from 1.0 too narrow to 0.4 too wide.", "With a U, an order of the d orbitals can distort a crystal far more than it really does."], "caution": "Some of these results are doubtful; see the notes after them.", "structure": {"cell": {"a": 4.962, "b": 8.68, "c": 9.024, "beta": 90.41}, "sites": [["Cu", "4a", 0, 0, 0], ["Ge", "4e", 0, 0.3103, 0.25], ["Te", "4e", 0, 0.6422, 0.25], ["O", "8f", 0.143, 0.4754, 0.1348], ["O", "8f", 0.1711, 0.1557, 0.1308], ["O", "8f", 0.1848, 0.2042, 0.6384]], "relaxed_in": "r²SCAN+U (U = 3 eV on Cu)", "starting_structure": "a calculated one from the Alexandria database"}, "values": {"magnetic_order": "antiferromagnetic", "kind_of_order_is_decided_in_this_method": true, "net_moment_μB_per_formula_unit": 0.0, "site_moments_μB": {"Cu": [0.77, -0.77], "O2": [0.05, -0.05]}, "with_spin_orbit": {"sizes_of_spin_moments_μB": {"Cu": 0.77}}, "without_it_on_the_same_k_points": {"sizes_of_spin_moments_μB": {"Cu": 0.77}}, "list_of_orders": [{"order": "spins opposed in all of the Cu–Cu pairs at 4.51 Å, none at 4.96 Å and all at 5.00 Å", "energy_meV_per_magnetic_atom": -2.0}, {"order": "the ground state's order (spins opposed in all of the Cu–Cu pairs at 4.51 Å, none at 4.96 Å and none at 5.00 Å)", "energy_meV_per_magnetic_atom": -1.9}, {"order": "spins opposed in none of the Cu–Cu pairs at 4.51 Å, all at 4.96 Å and half at 5.00 Å", "energy_meV_per_magnetic_atom": -1.9}, {"order": "spins opposed in half of the Cu–Cu pairs at 4.51 Å, none at 4.96 Å and all at 5.00 Å", "energy_meV_per_magnetic_atom": -1.3}, {"order": "parallel spins", "energy_meV_per_magnetic_atom": 0}]}, "ground_state": {"method": "r²SCAN+U", "program": "dft", "energy_above_hull_meV_per_atom": 31}, "notes_on_the_results": {"notes": ["By their coarse meshes of k-points, the list's energies can be several meV off.", "The crystal's relaxation began in space group P-31c with 18 atoms in the primitive cell, and didn't keep that symmetry.", "Spins are opposed in all of the Cu–Cu pairs at 4.51 Å and in none at 4.96 Å. The spins form alternating (001) layers, 4.5 Å apart.", "This is the lowest state found from ten collinear starts. The list's distances and energies, per Cu, are from rougher runs with fewer k-points, on the structure relaxed from parallel spins. With the full k-points, and relaxed only where that promised a gain, this state lies 1.9 meV per Cu below parallel spins. Relaxing this order promised next to no gain, so its structure is the one to which the parallel start relaxed. The order that is lowest in the list has no final run to set against this one, so the pattern of the opposed spins is in doubt. The list leaves out further states, from −1.1 up.", "The electrons with a U may settle in several states, and this is the lowest that a search found in this cell. The orbitals with a U have less symmetry than the starting structure, and the atoms were free to follow. A run that starts from free atoms' orbitals, with high parallel spins, ends instead in a metal. That lies 40 meV per atom above the lowest state that a search of the orbitals finds, with both on a starting guess that a learned potential had relaxed and DFT hadn't."]}}